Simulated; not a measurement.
{"formula": "Y3CF3", "space_group": "R-3", "property": "orbital make-up of the electronic states", "method": {"name": "r²SCAN, with Löwdin's projections of the states", "program": "our DFT code", "known_error": "In our tests on 61 crystals, our DFT code and VASP agreed within 0.05 eV on a centre and 1 point on a share nine times in ten, but another choice of orbitals often changes a share by 10 to 60% of itself, and typically moves a centre by 0.1 eV, or by 0.3 for an early metal's d and 0.7 for a metal's p."}, "notes": ["Our DFT code projects the states on free atoms' orbitals, made orthogonal by Löwdin's method, and our own script averages over energy, so counts and shares are approximate.", "A shell's centre is the mean energy of the middle 80% of its filled states, over all its element's atoms, and its marks are the means around their 10% and 90% points. Its count includes its share of the bonds, so a formally empty shell has one too.", "What a shell has below the lowest energy that is counted, as in the 2s bands of N, O and F, is left out, so its count can be short.", "Energies are from the Fermi level, and states are counted down to −12 eV. A shell may have gaps between its marks, so its centre is a mean and needn't be a level. Weight in a distant band can pull a mark far out, and the centre too.", "Densities of states are of both spins, and are converged to about 5%, except beside narrow peaks and in dips. Those at the Fermi level are averaged over about 0.1 eV, so beside a steep edge they take in its tail.", "The rest of the states lies in shells that aren't named, such as most elements' outer s, or in no orbital, as between the atoms. Most metals' empty p shells aren't projected on, so their neighbours' counts and shares take in part of that weight.", "The d shell of Y is wide enough to take in part of the neighbours' states, so its weight in the filled states and at the Fermi level can be too high.", "The remaining notes are on the crystal's structure and ground state.", "Without a U, r²SCAN can turn an insulating oxide or halide with moments into a metal."], "caution": "The crystal's structure or ground state is in some doubt; see the notes after the results.", "values": {"filled_shells": {"Y 4d": {"electrons_per_atom": 1.6, "centre_eV": -3.9, "lower_mark_eV": -9.8, "upper_mark_eV": -0.2}, "C 2p": {"electrons_per_atom": 3.4, "centre_eV": -2.89, "lower_mark_eV": -3.3, "upper_mark_eV": -2.5}, "F 2p": {"electrons_per_atom": 5.6, "centre_eV": -8.69, "lower_mark_eV": -9.5, "upper_mark_eV": -8.0}}, "states_at_the_fermi_level_per_eV_per_atom": 0.46, "mean_states_per_eV_per_atom_in_ranges_from_the_fermi_level": {"−1.5 to 0 eV": 0.17, "−0.3 to 0 eV": 0.34, "0 to 0.3 eV": 0.53, "0 to 1.5 eV": 0.43}, "shares_at_the_fermi_level_percent": {"Y 4d": 91, "F 2p": 4, "C 2p": 2, "the rest": 4}, "states_at_the_fermi_level_per_eV_per_atom_of_its_element": {"Y 4d": 0.97, "C 2p": 0.048, "F 2p": 0.045}}, "structure": {"cell": {"a": 6.369, "c": 19.085}, "sites": [["Y", "18f", 0.0005, 0.3588, 0.4264], ["C", "6c", 0, 0, 0.167], ["F", "18f", 0.0073, 0.3078, 0.6289]], "relaxed_in": "r²SCAN", "starting_structure": "a calculated one from the Alexandria database"}, "ground_state": {"method": "r²SCAN", "program": "our DFT code", "energy_above_hull_meV_per_atom": 90, "magnetic_order": "ferromagnetic", "kind_of_order_is_decided_in_this_method": false}, "notes_on_the_results": {"notes": ["Within 1.5 eV of the Fermi level the density of states, per eV and atom and averaged over about 0.1 eV, is highest (0.60) at the upper end of that range. Unaveraged, it is under 0.002, as in a gap or a very light band, from about −1.28 to −0.58 eV.", "The remaining notes are on the crystal's structure and ground state.", "DFT often gives a metal weak moments that the real one lacks, so this one's may not be real."]}, "run_times": {"this_property": ["Our DFT code, r²SCAN single point with density of states (14 atoms, 7×7×7 k-mesh, 13×13×13 k-mesh for the density of states, spin-polarised): 63 s on 16 vCPUs (AMD EPYC)."]}}